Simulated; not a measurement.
{"reaction": "[Ba(H₂O)₉]²⁺ + H₂PO₄⁻ ⇌ [Ba(H₂PO₄)(H₂O)₇]⁺ + 2 H₂O", "what": "Binding of H₂PO₄⁻, to give Ba(II) with 1 × phosphate, at a net charge of +1", "ligand": {"name": "phosphate", "as_a_neutral_molecule": "H₃PO₄", "SMILES_without_its_movable_protons,_and_with_its_donors_numbered": "[O-:1]P([O-:2])([O-:3])=[O:4]"}, "about": "An equilibrium in water at 25 °C and infinite dilution, of the sort that decides what wet etches, cleans and polishes dissolve and keep in solution. A complex here has one central atom, and is given in its lowest form found, with whatever number of bound waters that has. Ions and ligands are crossed to fill series, so many of these species would really precipitate, polymerise or react further, or form too slowly to be seen, and none of that is considered.", "series": ["Binding of H₂PO₄⁻, to give M(II) with 1 × phosphate, at a net charge of +1", "Binding of L, with a charge of −1, to give Ba(II) with 1 × L, at a net charge of +1", "Binding of H₂PO₄⁻, to give Ba(II) with n × phosphate, at a net charge of +2 − n"], "method": {"solvent": "There are two models of the water, both inside a continuum. The fuller one gives each solute 12 explicit outer waters, beyond any that are bound to its centre. The other has no outer waters. The continuum has no hydrogen bonds, and hydrates small or highly charged ions too weakly, so without outer waters a reaction that neutralises charge is often too favourable by many powers of ten.", "structures": "The learned potential OrbMol-v2, with a cheap continuum and corrections from DFT, searched the number of bound waters, the donors, the protons' places, the shape and the conformation. The lowest forms were then relaxed in B3LYP-D4 by PySCF, in C-PCM water with SMD's radii, with def2-SVP on H to F, def2-TZVP on heavier atoms (less the main groups' f functions), and diffuse functions on N, chalcogens and halogens. They were ranked by their free energy in ωB97M-V, the main method, less 8 kJ/mol for each bound water, which is our estimate of its gain from outer waters. The lowest was given outer waters, as were any close second and any likely form with one or two more bound waters, which may last only among outer ones. The lowest of those was then taken, by that method and the potential's vibrations, or by DFT's own where those were in doubt. It's used in every method. The model with no outer waters uses the form from which that cluster was begun, which needn't be its own lowest. Except under its clusters, a species is described below as it is with no outer waters.", "outer_waters": "The learned potential searched about 250 arrangements of the outer waters on that form, and B3LYP-D4 relaxed the whole of the likeliest cluster in which the solute keeps its protons and ligands. Its vibrations are from one-sided differences of DFT's forces, less the potential's estimate of their anharmonic error. A solute X has the chemical potential of X(H₂O)₁₂, less that of (H₂O)₁₂ at a twelfth of the liquid's concentration. One minimum so stands for the liquid's many arrangements. Bound waters may come off as it relaxes, which leaves more than 12 outer ones, and those further ones are subtracted at water's own chemical potential. The solute's conformation isn't searched again among the waters, so it may keep an inner hydrogen bond that they would really open. A free ligand, or an ion with only water's ligands, usually has the mean of two or three independent searches. Any CCSD(T) value with outer waters is ωB97M-V's, plus what CCSD(T) changes in the reaction without them, in which each proton is for this counted as H₃O⁺ less H₂O. There is none if a species has another form among the waters.", "free_energies": "All methods share the terms for nuclear motion: a rigid rotor with B3LYP-D4's unscaled harmonic vibrations, from differences of its forces, with Grimme's free-rotor entropy for modes under about 100 cm⁻¹. Small imaginary wavenumbers, which waters' nearly free turns often give, count as real. The terms include the spin's multiplicity and the symmetry number, which for a complex and its clusters is that of its donors on the nearest ideal polyhedron, halved if it's chiral and its ligand isn't. A linear complex has the whole molecule's, if that is larger. Other forms, conformers and orbital degeneracy aren't counted. Solutes are at 1 mol/L, and water is the pure liquid.", "energies": "Final energies are single points by PySCF, in the def2-TZVPD basis with density fitting, in SMD's continuum of water at 25 °C, with SMD18's radii for Br and I and at least 2 Å for each metal. Elements past Kr have def2's scalar-relativistic core potentials, and there is no other relativity, no spin–orbit coupling and no counterpoise correction. The second continuum is C-PCM, with 1.2 times the van der Waals radii (1.32 Å for H, and at least 2.4 Å for metals) and no surface tensions. The values in a vacuum are on the same structures. There most ions with two or more negative charges don't bind their last electrons, which only the basis holds in. Ba's radius in SMD is set to 2.68 Å, from Mantina and colleagues (doi:10.1021/jp8111556), in place of PySCF's default of 2.49 Å.", "water": "With outer waters, a water molecule's chemical potential is the step from (H₂O)₁₂ to (H₂O)₁₃, by the means of about 16 searches of each. Without them, it's that of one molecule in the continuum, at 55.34 mol/L.", "properties": "Charges, spins and Wiberg's bond orders are of ωB97M-V's orbitals in SMD, in intrinsic atomic orbitals that are built on the free atoms' Hartree–Fock orbitals. The frontier levels are that calculation's too, where the lowest empty one is often a diffuse state, and the dipole is about the centre of mass.", "tests": "Of 464 species that were searched again with twice the starts, 13 came out over 14 kJ/mol lower with outer waters, which is 2.5 powers of ten in a constant, and 13 as much higher. The largest fall was 25 kJ/mol. Of 925 searches of outer waters on ions that had several, 1 ended over 25 kJ/mol above their middle one, or the lower of two. Such a stray is left out, but wouldn't be noticed in a complex with a ligand, which nearly always has only one. In 189 reactions with no outer waters, ωB97M-V/def2-QZVPPD was 2.9 kJ/mol from the main method on average (4.2% of their free energies' mean size). In 189 reactions with no outer waters, ωB97M-V by Psi4 was 0.9 kJ/mol from the main method on average (1.3% of their free energies' mean size).", "runs": "The runs below include those on rival forms, whose warnings needn't apply to the forms that are used."}, "free_energy's_parts_kJ_per_mol": {"ωB97M-V energy in a vacuum": -723.0, "ωB97M-V SMD solvation": 673.6, "B3LYP-D4 nuclear motion, with spin and symmetry": 53.4, "total with no outer waters": 3.9, "ωB97M-V change to the model with outer waters": 16.4, "total with 12 outer waters": 20.3}, "species": [{"species": "[Ba(H₂O)₉]²⁺", "spin": "singlet", "coordination_number": 9, "shape": "tricapped trigonal prismatic", "bonds_to_the_centre": [{"donor": "H₂O", "B3LYP-D4_lengths_Å": [2.837, 2.84, 2.84, 2.843, 2.843, 2.843, 2.853, 2.855, 2.857], "ωB97M-V_bond_orders": [0.04, 0.04, 0.04, 0.04, 0.04, 0.04, 0.04, 0.04, 0.04]}], "ωB97M-V_charges_e": {"Ba": 1.83, "H₂O, on average": 0.02}, "most_positive_proton": {"on": "O", "ωB97M-V_charge_e": 0.421, "B3LYP-D4_bond_length_Å": 0.969}, "ωB97M-V_levels_eV": {"highest filled": -11.929, "lowest empty": 0.195}, "ωB97M-V_dipole_D": 3.7, "ωB97M-V_SMD_solvation_energy_kJ_per_mol": -777.5, "B3LYP-D4_zero_point_energy_kJ_per_mol": 541.3, "B3LYP-D4_symmetric_stretch_of_the_bonds_to_the_centre_cm⁻¹": 205, "symmetry_number": 6, "searched": {"relaxations by the learned potential": 132, "constitutions ranked by DFT": 6, "forms that DFT began to relax": 6}, "other_forms": [{"form": "[Ba(H₂O)₈]²⁺", "spin": "singlet", "shape": "square antiprismatic", "donors": {"H₂O": 8}}, {"form": "[Ba(H₂O)₇]²⁺", "spin": "singlet", "shape": "capped trigonal prismatic", "donors": {"H₂O": 7}}], "forms_compared_with_outer_waters": {"about": "Each is from its own search, and as DFT left it. Their free energies are by ωB97M-V and the learned potential's vibrations, and are unsure by about 10 kJ/mol. ", "forms": [{"form": "[Ba(H₂O)₉]²⁺", "spin": "singlet", "shape": "capped square antiprismatic", "donors": {"H₂O": 9}, "free_energy_kJ_per_mol": 0}, {"form": "[Ba(H₂O)₈]²⁺", "spin": "singlet", "shape": "square antiprismatic", "donors": {"H₂O": 8}, "free_energy_kJ_per_mol": 4}]}, "its_clusters_with_outer_waters": [{"hydrogen_bonds_given_to_the_outer_waters": 17, "hydrogen_bonds_taken_from_them": 6, "ωB97M-V_charge_on_them_e": 0.55, "B3LYP-D4_bonds_to_the_centre_Å": {"H₂O": [2.805, 2.842, 2.847, 2.872, 2.889, 2.909, 2.936, 2.967, 2.967]}, "ωB97M-V_chemical_potential_less_that_with_no_outer_waters_kJ_per_mol": 20.3}, {"hydrogen_bonds_given_to_the_outer_waters": 15, "hydrogen_bonds_taken_from_them": 7, "ωB97M-V_charge_on_them_e": 0.37, "B3LYP-D4_bonds_to_the_centre_Å": {"H₂O": [2.824, 2.869, 2.894, 2.898, 2.91, 2.918, 2.924, 2.926, 2.927]}, "ωB97M-V_chemical_potential_less_that_with_no_outer_waters_kJ_per_mol": 21.2}]}, {"species": "H₂PO₄⁻", "spin": "singlet", "the_ligands'_movable_protons_are_on": {"phosphoryl O": 2}, "most_positive_proton": {"on": "O", "ωB97M-V_charge_e": 0.425, "B3LYP-D4_bond_length_Å": 0.972}, "ωB97M-V_most_negative_donor's_charge_e": -1.15, "ωB97M-V_levels_eV": {"highest filled": -10.237, "lowest empty": 0.925}, "ωB97M-V_dipole_D": 7.3, "ωB97M-V_SMD_solvation_energy_kJ_per_mol": -314.3, "B3LYP-D4_zero_point_energy_kJ_per_mol": 95.9, "symmetry_number": 1, "searched": {"relaxations by the learned potential": 176, "constitutions ranked by DFT": 1, "forms that DFT began to relax": 2}, "its_clusters_with_outer_waters": [{"hydrogen_bonds_given_to_the_outer_waters": 2, "hydrogen_bonds_taken_from_them": 7, "ωB97M-V_charge_on_them_e": -0.21, "ωB97M-V_chemical_potential_less_that_with_no_outer_waters_kJ_per_mol": -25.5}, {"hydrogen_bonds_given_to_the_outer_waters": 2, "hydrogen_bonds_taken_from_them": 8, "ωB97M-V_charge_on_them_e": -0.24, "ωB97M-V_chemical_potential_less_that_with_no_outer_waters_kJ_per_mol": -30.9}, {"hydrogen_bonds_given_to_the_outer_waters": 2, "hydrogen_bonds_taken_from_them": 6, "ωB97M-V_charge_on_them_e": -0.21, "ωB97M-V_chemical_potential_less_that_with_no_outer_waters_kJ_per_mol": -27.9}]}, {"species": "[Ba(H₂PO₄)(H₂O)₈]⁺", "spin": "singlet", "coordination_number": 9, "shape": "capped square antiprismatic", "bonds_to_the_centre": [{"donor": "phosphoryl O of H₂PO₄", "B3LYP-D4_lengths_Å": [2.745], "ωB97M-V_bond_orders": [0.05]}, {"donor": "H₂O", "B3LYP-D4_lengths_Å": [2.807, 2.817, 2.826, 2.831, 2.891, 2.899, 2.954, 2.961], "ωB97M-V_bond_orders": [0.04, 0.04, 0.04, 0.04, 0.03, 0.03, "under 0.03", "under 0.03"]}], "ωB97M-V_charges_e": {"Ba": 1.82, "H₂PO₄": -0.85, "H₂O, on average": 0.0}, "the_ligands'_movable_protons_are_on": {"phosphoryl O": 2}, "most_positive_proton": {"on": "O", "ωB97M-V_charge_e": 0.433, "B3LYP-D4_bond_length_Å": 0.973}, "ωB97M-V_levels_eV": {"highest filled": -10.62, "lowest empty": 0.272}, "ωB97M-V_dipole_D": 20.82, "ωB97M-V_SMD_solvation_energy_kJ_per_mol": -387.4, "B3LYP-D4_zero_point_energy_kJ_per_mol": 594.4, "symmetry_number": 4, "searched": {"relaxations by the learned potential": 220, "constitutions ranked by DFT": 31, "forms that DFT began to relax": 9}, "other_forms": [{"form": "[Ba(H₂PO₄)(H₂O)₆]⁺", "spin": "singlet", "shape": "square antiprismatic", "donors": {"phosphoryl OH of H₂PO₄": 1, "phosphoryl O of H₂PO₄": 1, "H₂O": 6}, "the_ligands'_movable_protons_are_on": {"phosphoryl O": 1, "phosphoryl O, bound to the centre": 1}}, {"form": "[Ba(H₂PO₄)(H₂O)₇]⁺", "spin": "singlet", "shape": "dodecahedral", "donors": {"phosphoryl OH of H₂PO₄": 1, "H₂O": 7}, "the_ligands'_movable_protons_are_on": {"phosphoryl O, bound to the centre": 1, "phosphoryl O": 1}}], "B3LYP-D4_harmonic_wavenumbers_cm⁻¹": "28 30 32 36 40 46 50 54 57 62 68 70 82 90 91 112 114 120 123 125 145 148 154 156 160 172 178 182 187 192 194 201 203 206 214 220 245 251 256 294 302 306 314 331 333 367 368 378 417 449 465 489 492 505 516 543 599 747 800 841 1009 1029 1086 1211 1544 1563 1574 1575 1576 1581 1593 1595 3369 3610 3664 3671 3684 3752 3756 3766 3769 3772 3820 3824 3828 3828 3832 3844 3849 3853", "B3LYP-D4_atoms_Å": "Ba 0.000 0.000 0.000; O 0.404 -1.160 2.454; P 1.626 -1.175 3.318; O 1.433 -2.143 4.587; O 2.943 -1.546 2.713; O 1.696 0.319 3.950; O 0.464 -0.715 -2.836; O -2.408 0.147 1.453; O 1.009 1.991 1.741; O 1.544 1.652 -1.802; O 2.680 -0.893 0.069; O -2.152 -0.080 -2.022; O -1.521 2.356 -0.735; O -0.529 -2.741 -0.297; H 0.578 -2.039 5.040; H 2.503 0.497 4.463; H 0.782 -1.552 -3.205; H -0.493 -0.688 -3.020; H -3.292 0.195 1.057; H -2.530 -0.349 2.277; H 1.252 1.616 2.611; H 0.534 2.813 1.937; H 1.367 1.065 -2.561; H 1.288 2.538 -2.098; H 3.394 -0.308 -0.226; H 2.913 -1.148 0.996; H -2.995 -0.554 -1.960; H -2.360 0.857 -1.850; H -1.107 3.094 -1.209; H -2.142 2.773 -0.117; H -0.957 -3.173 -1.052; H -0.633 -3.360 0.441", "forms_compared_with_outer_waters": {"about": "Each is from its own search, and as DFT left it. Their free energies are by ωB97M-V and the learned potential's vibrations, and are unsure by about 10 kJ/mol. ", "forms": [{"form": "[Ba(H₂PO₄)(H₂O)₇]⁺", "spin": "singlet", "shape": "dodecahedral", "donors": {"phosphoryl O of H₂PO₄": 1, "H₂O": 7}, "the_ligands'_movable_protons_are_on": {"phosphoryl O": 2}, "free_energy_kJ_per_mol": 0}, {"form": "[Ba(H₂PO₄)(H₂O)₆]⁺", "spin": "singlet", "shape": "square antiprismatic", "donors": {"phosphoryl OH of H₂PO₄": 1, "phosphoryl O of H₂PO₄": 1, "H₂O": 6}, "the_ligands'_movable_protons_are_on": {"phosphoryl O": 1, "phosphoryl O, bound to the centre": 1}, "free_energy_kJ_per_mol": 5}]}, "its_clusters_with_outer_waters": [{"its_form_in_this_cluster": {"form": "[Ba(H₂PO₄)(H₂O)₇]⁺", "spin": "singlet", "shape": "dodecahedral", "donors": {"phosphoryl O of H₂PO₄": 1, "H₂O": 7}, "the_ligands'_movable_protons_are_on": {"phosphoryl O": 2}}, "hydrogen_bonds_given_to_the_outer_waters": 12, "hydrogen_bonds_taken_from_them": 7, "ωB97M-V_charge_on_them_e": 0.33, "B3LYP-D4_bonds_to_the_centre_Å": {"phosphoryl O of H₂PO₄": [2.706], "H₂O": [2.794, 2.809, 2.874, 2.895, 2.898, 2.924, 2.925]}, "ωB97M-V_chemical_potential_less_that_with_no_outer_waters_kJ_per_mol": 0.0}], "the_first_cluster's_B3LYP-D4_atoms_Å": "Ba 0.000 0.000 0.000; O 0.466 -1.180 2.390; P 1.717 -1.270 3.217; O 1.475 -2.174 4.503; O 2.970 -1.758 2.537; O 1.993 0.216 3.802; O -0.721 -0.541 -2.781; O -2.360 0.504 1.598; O 1.255 1.868 1.656; O 1.564 1.611 -1.875; O 2.464 -1.340 -0.147; O -2.884 1.121 -2.500; O -1.298 2.475 -0.767; O -1.914 -2.137 -0.169; H 0.626 -1.944 4.999; H 2.962 0.447 3.764; H -0.114 -0.261 -3.483; H -1.528 0.019 -2.894; H -3.091 0.237 0.997; H -2.446 -0.076 2.392; H 1.371 1.478 2.546; H 0.856 2.768 1.771; H 1.298 1.486 -2.799; H 1.418 2.571 -1.693; H 3.164 -0.773 -0.535; H 2.755 -1.532 0.777; H -3.357 1.613 -3.188; H -2.375 1.789 -1.976; H -0.597 3.128 -0.955; H -1.797 2.851 -0.006; H -1.755 -2.666 -0.987; H -2.768 -1.671 -0.318; O -4.013 -0.356 -0.471; H -4.973 -0.478 -0.515; H -3.762 0.189 -1.256; O 1.030 4.208 -1.082; H 0.870 4.875 -1.768; H 1.930 4.422 -0.709; O -1.216 -3.238 -2.588; H -1.936 -3.531 -3.166; H -1.048 -2.297 -2.835; O 3.914 2.177 1.060; H 4.076 1.646 0.246; H 2.948 2.056 1.242; O 3.436 4.681 0.033; H 4.131 4.919 -0.599; H 3.709 3.804 0.402; O 4.037 0.677 -1.256; H 3.211 1.073 -1.631; H 4.708 0.721 -1.953; O -2.077 -3.419 2.225; H -2.795 -4.069 2.182; H -2.029 -3.023 1.318; O 4.607 0.483 3.163; H 4.373 -0.396 2.800; H 4.469 1.103 2.407; O 0.098 4.331 1.680; H 0.278 4.466 0.729; H -0.840 4.041 1.719; O -0.748 -1.545 5.758; H -0.640 -0.692 6.207; H -1.432 -1.386 5.058; O -2.443 3.193 1.640; H -2.499 2.212 1.786; H -3.337 3.544 1.764; O -2.570 -1.242 3.736; H -2.447 -2.086 3.220; H -3.480 -1.273 4.069"}], "run_times": ["a search by a learned potential (OrbMol-v2, with a cheap continuum), with single points and forces by B3LYP-D4 in C-PCM water in PySCF (31 atoms): 397 s on 8 vCPUs (Intel Xeon).", "relaxation of the likeliest forms by B3LYP-D4 in C-PCM water, in PySCF (31 atoms): 2,583 s on 8 vCPUs (AMD EPYC).", "a search by a learned potential (OrbMol-v2, with a cheap continuum), with single points by B3LYP-D4 in C-PCM water in PySCF, 2 runs (3 to 7 atoms): 18 to 44 s each on 8 vCPUs (AMD EPYC).", "relaxation of the likeliest forms by B3LYP-D4 in C-PCM water, in PySCF, 2 runs (3 to 7 atoms): 17 to 50 s each on 4 vCPUs (AMD EPYC).", "vibrations by B3LYP-D4 in C-PCM water, in PySCF, 2 runs (3 to 7 atoms): 5 to 67 s each on 4 vCPUs (AMD EPYC).", "def2-TZVPD single points in PySCF, in four functionals in SMD water, and in ωB97M-V also in C-PCM and a vacuum, 9 runs (3 to 31 atoms): 11 to 1,413 s each on 4 vCPUs (AMD EPYC, Intel Xeon).", "vibrations by B3LYP-D4 in C-PCM water, in PySCF, 5 runs (22 to 29 atoms): 326 to 1,243 s each on 16 vCPUs (AMD EPYC).", "a search of outer waters by a learned potential (OrbMol-v2, with a cheap continuum), 9 runs (43 to 68 atoms): 651 to 1,639 s each on 32 vCPUs (AMD EPYC, Intel Xeon).", "relaxation with outer waters by B3LYP-D4 in C-PCM water, in PySCF, 7 runs (43 to 64 atoms): 320 to 1,693 s each on 16 vCPUs (AMD EPYC, Intel Xeon).", "def2-TZVPD single points in PySCF, in three functionals in SMD water, 6 runs (61 to 68 atoms): 760 to 1,600 s each on 32 vCPUs (AMD EPYC, Intel Xeon).", "vibrations with outer waters by B3LYP-D4 in C-PCM water, in PySCF, 14 runs (43 to 68 atoms): 1,238 to 6,309 s each on 32 vCPUs (AMD EPYC, Intel Xeon).", "def2-TZVPD single points in PySCF, in three functionals in SMD water, 3 runs (43 atoms): 411 to 801 s each on 16 vCPUs (AMD EPYC).", "a search by a learned potential (OrbMol-v2, with a cheap continuum), with single points and forces by B3LYP-D4 in C-PCM water in PySCF (35 atoms): 918 s on 16 vCPUs (AMD EPYC).", "relaxation of the likeliest forms by B3LYP-D4 in C-PCM water, in PySCF (32 atoms): 1,728 s on 16 vCPUs (AMD EPYC).", "def2-TZVPD single points in PySCF, in four functionals in SMD water, and in ωB97M-V also in C-PCM and a vacuum, 2 runs (29 to 32 atoms): 695 to 1,100 s each on 8 vCPUs (AMD EPYC).", "vibrations by B3LYP-D4 in C-PCM water, in PySCF (32 atoms): 1,839 s on 32 vCPUs (AMD EPYC).", "relaxation with outer waters by B3LYP-D4 in C-PCM water, in PySCF, 2 runs (62 to 68 atoms): 1,837 to 2,681 s each on 32 vCPUs (AMD EPYC, Intel Xeon)."]}